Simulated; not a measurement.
{"material": "amorphous C₅₈H₄₂ at 1.698 g/cm³", "family": "covalent amorphous films", "design": {"base": "C", "second": "H", "second_percent": 42, "third": null, "third_percent": 0, "fourth": null, "fourth_percent": 0, "packing": 69}, "nominal_atomic_percent": {"C": 58.0, "H": 42.0}, "method": "One cell of this glass, which learned potentials quenched from the melt and DFT then relaxed. One cell's values scatter about the glass's. Springs hindered gas molecules from forming while it was hot, and where there is Si they also hinder any O from bonding to C or H. The density is an input. So fast a quench leaves far more dangling bonds than a real film has, and the composition may really crystallise or unmix. VASP then calculated the cells in r²SCAN+rVV10 at one k-point, without spin. A cell counts as relaxed if no force is over 0.15 eV/Å. A learned potential proposes how the ions follow a strain or a field, and directions in which it slides are pinned. That can leave one cell's modulus a fifth too high. The moduli are Voigt's averages, an upper bound. Neighbours are counted within 0.4 Å of the sum of their covalent radii but not across four-membered rings, and their means are over the atoms other than hydrogen. The mean bond length averages each kind of bond's median, and leaves out bonds to hydrogen. The formation energy is from the elements' crystals and molecules, whose runs had their own cutoff and k-meshes, with no correction. The electrons' responses are plain r²SCAN's. The spectrum is of independent electrons on a finer mesh, with the empty bands raised by HSE06's shift. The index is at 633 nm, from ε∞ in a finite field, with that spectrum's dispersion. A defect's absorption can pull a cell's index below √ε∞.", "check_against_measurements": {"summary": "Against measurements on deposited films, at their measured densities, this method's mean error, and its root-mean-square error in a change, were: Young's modulus 15% high and 31% (9 cases, and 4 with no value); index 31% high and 76% (10 cases, and 7 with no value); dielectric constant κ 4% low and 23% (13 cases, and 1 with no value). Over amorphous materials of all sorts, they were 1% high and 2% for 50 bond lengths, and 1% high and 13% for 53 coordination numbers. The index did no better than predicting no change. No formation energy or thermal conductivity was compared.", "properties": {"Young's modulus": {"bar": "missed, with an error in a change of 31%, against a bar of 22% and 143% for predicting no change", "least_change_taken_as_resolved": "37%"}, "dielectric constant κ": {"bar": "missed, with an error in a change of 23%, against a bar of 15% and 40% for predicting no change", "least_change_taken_as_resolved": "27%"}, "mean bond length": {"bar": "missed, with an error in a change of 2.7% among films, against a bar of 2% and 22% for predicting no change", "least_change_taken_as_resolved": "4%"}, "mean coordination number": {"bar": "missed, with an error in a change of 13% (15% among films), against a bar of 10% and 69% for predicting no change", "least_change_taken_as_resolved": "17%"}}, "failed": {"refractive index": "an error in a change of 76%, against a bar of 3.5% and 18% for predicting no change"}}, "atoms_in_the_cell": {"C": 83, "H": 60}, "density_g_per_cm3": 1.698, "youngs_modulus_gpa": 80.841, "mean_coordination": 3.325, "mean_bond_length_angstrom": 1.465, "formation_energy_ev_per_atom": 0.141, "pressure_gpa": 4.034, "bulk_modulus_gpa": 61.069, "shear_modulus_gpa": 31.594, "hse06_gap_between_levels_at_gamma_ev": 0.615, "failures": ["It gave no response to a field. Its ε∞ was very uneven or far too large, as a level in the gap can make it, and is left out."], "structure_from_the_learned_potential": {"cubic_cell_side_angstrom": 10.112, "positions_angstrom": {"C": [[0.85, 3.113, 1.008], [1.006, 4.318, 5.805], [9.653, 4.505, 6.397], [0.447, 5.362, 9.909], [3.097, 2.94, 6.798], [0.493, 0.941, 3.647], [6.312, 1.424, 0.335], [2.959, 5.109, 3.487], [0.69, 9.346, 6.789], [3.005, 3.728, 7.964], [7.543, 7.481, 1.892], [8.271, 1.121, 6.569], [5.059, 5.325, 2.259], [1.288, 0.186, 9.125], [8.633, 4.083, 0.602], [7.188, 0.488, 1.051], [7.571, 0.396, 8.872], [4.197, 6.69, 9.824], [9.123, 3.534, 3.311], [0.805, 7.911, 8.803], [8.076, 0.069, 7.572], [2.513, 1.201, 2.229], [6.438, 4.835, 6.293], [7.288, 4.19, 5.221], [3.345, 1.438, 7.045], [1.042, 7.648, 0.068], [5.526, 4.693, 9.232], [0.961, 9.168, 8.244], [6.474, 7.725, 8.524], [9.859, 4.412, 7.888], [9.608, 8.447, 6.399], [2.858, 2.665, 2.36], [7.505, 9.435, 3.46], [7.941, 9.964, 0.042], [9.55, 1.563, 4.464], [8.316, 5.071, 1.682], [4.139, 3.082, 2.788], [8.613, 6.188, 4.816], [8.189, 2.463, 6.775], [8.572, 7.48, 4.246], [6.574, 1.357, 9.087], [4.499, 7.343, 0.889], [3.054, 4.606, 8.881], [7.772, 7.786, 7.933], [5.259, 2.193, 2.35], [6.1, 1.311, 3.068], [2.018, 4.936, 2.309], [0.366, 1.892, 1.346], [0.911, 6.39, 0.635], [1.925, 3.605, 1.832], [1.469, 6.127, 1.935], [5.204, 8.663, 6.604], [7.887, 6.296, 1.24], [8.471, 9.689, 4.594], [4.011, 7.506, 8.58], [9.198, 2.911, 4.522], [8.768, 0.766, 5.261], [4.71, 6.682, 2.133], [8.439, 8.809, 7.33], [5.295, 7.997, 7.938], [4.937, 4.787, 6.016], [7.857, 7.994, 3.124], [9.924, 3.409, 8.785], [0.05, 7.025, 6.551], [4.439, 8.838, 0.885], [9.023, 8.548, 5.035], [4.225, 4.496, 2.981], [4.261, 7.295, 3.409], [1.774, 7.186, 2.946], [8.383, 4.643, 3.021], [1.725, 2.985, 6.013], [2.932, 6.619, 3.795], [4.408, 3.358, 6.021], [4.181, 5.198, 9.709], [7.013, 0.405, 2.474], [1.019, 1.199, 2.429], [5.348, 2.171, 0.969], [0.018, 3.971, 0.083], [7.681, 5.226, 4.184], [9.346, 5.921, 5.938], [0.162, 5.621, 8.567], [0.39, 6.82, 7.977], [8.579, 3.477, 5.756]], "H": [[2.072, 4.952, 9.26], [4.757, 5.251, 5.052], [5.95, 5.385, 8.523], [5.9, 8.193, 5.903], [5.978, 1.243, 4.145], [3.403, 9.167, 0.821], [9.547, 1.517, 0.938], [0.993, 7.07, 5.975], [0.902, 4.545, 4.75], [1.126, 0.322, 4.285], [4.966, 9.251, 0.026], [1.91, 2.505, 5.048], [6.052, 1.889, 8.313], [5.001, 7.098, 4.186], [2.453, 0.935, 7.369], [1.035, 1.147, 8.692], [1.554, 9.064, 6.163], [2.043, 8.149, 2.51], [5.497, 9.713, 6.667], [4.11, 8.372, 3.349], [2.755, 6.789, 4.862], [8.702, 9.211, 0.174], [6.794, 5.772, 3.859], [7.046, 8.187, 1.248], [4.639, 2.737, 0.383], [2.632, 4.521, 4.333], [4.275, 2.972, 5.007], [2.789, 0.852, 1.236], [3.366, 8.367, 8.783], [1.602, 5.119, 6.246], [0.749, 0.092, 10.066], [6.406, 7.157, 9.44], [6.577, 9.29, 4.05], [5.185, 2.731, 6.464], [7.818, 6.368, 0.163], [2.352, 0.237, 9.394], [3.97, 4.792, 0.581], [4.131, 1.27, 7.778], [1.407, 8.45, 0.686], [6.742, 5.873, 6.434], [8.259, 6.82, 7.948], [8.274, 3.089, 0.862], [3.464, 6.929, 7.826], [6.725, 3.395, 4.724], [3.065, 0.62, 2.967], [4.427, 5.405, 6.75], [6.64, 4.33, 7.226], [4.882, 9.285, 1.768], [4.198, 8.611, 6.187], [5.423, 3.723, 8.754], [3.659, 0.994, 6.099], [8.084, 4.394, 9.831], [9.578, 3.012, 2.505], [5.794, 4.88, 1.612], [0.883, 7.379, 3.557], [9.658, 2.377, 8.64], [1.064, 2.317, 6.565], [7.844, 2.843, 7.721], [0.488, 0.279, 6.581], [6.225, 4.586, 10.049]]}}, "structure_relaxed_by_dft": {"cubic_cell_side_angstrom": 10.112, "positions_angstrom": {"C": [[0.843, 3.093, 1.009], [1.027, 4.302, 5.8], [9.686, 4.513, 6.395], [0.802, 5.281, 9.872], [3.101, 2.827, 6.697], [0.441, 0.926, 3.633], [6.266, 1.412, 0.308], [2.966, 5.12, 3.478], [0.675, 9.367, 6.797], [3.174, 3.581, 7.939], [7.454, 7.518, 1.93], [8.261, 1.146, 6.577], [5.099, 5.287, 2.256], [1.339, 0.234, 9.108], [8.707, 4.205, 0.588], [7.162, 0.497, 1.041], [7.559, 0.415, 8.866], [4.192, 6.678, 9.815], [9.135, 3.576, 3.303], [0.752, 7.954, 8.837], [8.068, 0.092, 7.587], [2.487, 1.188, 2.255], [6.378, 4.747, 6.302], [7.288, 4.167, 5.236], [3.343, 1.315, 6.866], [0.874, 7.702, 0.141], [5.783, 4.859, 9.418], [0.936, 9.188, 8.274], [6.403, 7.781, 8.52], [9.937, 4.419, 7.883], [9.595, 8.461, 6.419], [2.821, 2.666, 2.392], [7.474, 9.466, 3.483], [7.923, 9.966, 0.051], [9.504, 1.574, 4.436], [8.363, 5.16, 1.702], [4.128, 3.09, 2.798], [8.595, 6.196, 4.852], [8.225, 2.491, 6.806], [8.507, 7.496, 4.287], [6.551, 1.384, 9.068], [4.509, 7.323, 0.876], [3.541, 4.444, 8.709], [7.712, 7.807, 7.909], [5.229, 2.216, 2.306], [6.085, 1.336, 3.052], [2.012, 4.953, 2.324], [0.352, 1.874, 1.33], [0.921, 6.44, 0.674], [1.91, 3.603, 1.851], [1.473, 6.168, 1.959], [5.139, 8.495, 6.507], [7.893, 6.39, 1.261], [8.432, 9.708, 4.615], [3.945, 7.477, 8.568], [9.185, 2.933, 4.505], [8.721, 0.807, 5.257], [4.785, 6.653, 2.119], [8.436, 8.812, 7.359], [5.23, 7.941, 7.895], [4.898, 4.697, 5.931], [7.785, 8.012, 3.183], [9.946, 3.426, 8.805], [0.057, 7.046, 6.558], [4.387, 8.825, 0.884], [8.96, 8.572, 5.08], [4.243, 4.484, 2.994], [4.324, 7.265, 3.41], [1.818, 7.226, 2.972], [8.38, 4.692, 3.02], [1.707, 2.939, 5.999], [2.979, 6.626, 3.798], [4.377, 3.263, 5.895], [4.312, 5.182, 9.699], [6.987, 0.43, 2.483], [0.996, 1.176, 2.425], [5.273, 2.152, 0.937], [0.061, 3.986, 0.098], [7.665, 5.23, 4.211], [9.359, 5.932, 5.947], [0.317, 5.609, 8.524], [0.402, 6.831, 7.992], [8.607, 3.495, 5.772]], "H": [[1.833, 4.918, 9.719], [4.778, 5.175, 4.96], [6.086, 5.37, 8.515], [5.863, 7.999, 5.85], [5.926, 1.279, 4.129], [3.334, 9.112, 0.836], [9.525, 1.506, 0.927], [1.009, 7.099, 5.994], [0.932, 4.539, 4.743], [1.054, 0.306, 4.296], [4.886, 9.268, 0.02], [1.815, 2.443, 5.029], [6.007, 1.903, 8.293], [5.067, 7.057, 4.186], [2.469, 0.796, 7.227], [1.095, 1.192, 8.65], [1.546, 9.096, 6.178], [2.107, 8.177, 2.511], [5.386, 9.563, 6.49], [4.208, 8.349, 3.359], [2.824, 6.779, 4.873], [8.718, 9.246, 0.193], [6.762, 5.766, 3.904], [6.986, 8.249, 1.285], [4.538, 2.683, 0.34], [2.65, 4.53, 4.332], [4.229, 2.915, 4.867], [2.801, 0.822, 1.273], [3.307, 8.344, 8.769], [1.648, 5.081, 6.257], [0.844, 0.206, 10.075], [6.361, 7.344, 9.51], [6.553, 9.327, 4.094], [5.176, 2.627, 6.3], [7.886, 6.501, 0.181], [2.421, 0.258, 9.311], [4.044, 4.762, 0.565], [4.172, 1.116, 7.548], [1.053, 8.546, 0.798], [6.678, 5.777, 6.524], [8.133, 6.805, 7.814], [8.271, 3.22, 0.791], [3.383, 6.869, 7.844], [6.76, 3.352, 4.722], [3.016, 0.62, 3.027], [4.331, 5.296, 6.648], [6.508, 4.173, 7.214], [4.823, 9.283, 1.769], [4.137, 8.375, 6.085], [5.959, 3.792, 9.32], [3.594, 0.9, 5.883], [8.191, 4.58, 9.819], [9.578, 3.051, 2.491], [5.838, 4.784, 1.652], [0.938, 7.446, 3.592], [9.63, 2.398, 8.695], [1.037, 2.307, 6.593], [7.916, 2.873, 7.764], [0.475, 0.306, 6.598], [6.392, 5.255, 0.105]]}}, "run_times": ["melt and quenches on learned NEPs in LAMMPS, and an anneal on PET-MAD-S 1.6, 6 runs (142 to 143 atoms): 7,592 to 14,676 s each on 4 vCPUs (AMD EPYC).", "r²SCAN+rVV10 relaxation in VASP, 6 runs (142 to 143 atoms): 475 to 2,748 s each on 16 vCPUs (AMD EPYC).", "r²SCAN response to a field in VASP, 2 runs (143 atoms): 2,166 to 2,307 s each on 16 vCPUs (AMD EPYC).", "r²SCAN+rVV10 force constants in VASP, 2 runs (143 atoms): 531 to 1,433 s each on 16 vCPUs (AMD EPYC).", "r²SCAN+rVV10 elastic constants in VASP, 6 runs (142 to 143 atoms): 767 to 1,698 s each on 16 vCPUs (AMD EPYC, Intel Xeon).", "HSE06 levels in VASP, 4 runs (143 atoms): 94 to 474 s each on 16 vCPUs (AMD EPYC).", "r²SCAN optical spectrum in VASP, 4 runs (143 atoms): 269 to 478 s each on 16 vCPUs (AMD EPYC, Intel Xeon).", "r²SCAN response to a field in VASP, with no result, 2 runs: 68 to 83 s each on 16 vCPUs (AMD EPYC)."]}